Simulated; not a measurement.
{"formula": "Zr2PdAl3", "space_group": "P6_3/mmc", "property": "magnetic ground state among collinear orders", "method": {"name": "r²SCAN", "program": "dft", "known_error": "On metals with no moment on V to Ni or in an f shell in our tests, it told rightly whether a magnet has a net moment or is an antiferromagnet in 4 of 7, gave moments to 7 of 18 that have no magnetic order, and made weak magnets' moments several times too large. Its competing phases and elements may have used any of our builds. Put on one zero, their energies agreed within 0.13 meV per atom in nine of ten, but about one magnetic run in fifty ended in another state."}, "notes": ["The moments are spins alone, and a site's is that within a sphere whose radius is about 0.4 of its atom's shortest bond.", "r²SCAN can give a metal moments that are too large, or that the real one lacks, and can choose the wrong order."], "caution": "Some of these results are doubtful; see the notes after them.", "structure": {"cell": {"a": 5.361, "c": 8.355}, "sites": [["Zr", "4f", "1/3", "2/3", 0.0693], ["Pd", "2a", 0, 0, 0], ["Al", "6h", 0.8309, 0.6618, 0.25]], "relaxed_in": "r²SCAN", "starting_structure": "a calculated one from the Alexandria database"}, "values": {"magnetic_order": "ferromagnetic", "kind_of_order_is_decided_in_this_method": true, "net_moment_μB_per_formula_unit": 1.64, "magnetisation_T": 0.18, "site_moments_μB": {"Zr": 0.5, "Pd": 0.05}, "spin_polarisation_at_fermi_level_percent": -35, "list_of_orders": [{"order": "parallel spins", "energy_meV_per_magnetic_atom": 0}, {"order": "spins opposed in none of the Zr–Zr pairs at 3.02 Å, 1/3 at 3.30 Å and all at 6.30 Å", "energy_meV_per_magnetic_atom": 11.1}, {"order": "spins opposed in none of the Zr–Zr pairs at 3.02 Å, 1/3 at 3.30 Å and 2/3 at 6.30 Å", "energy_meV_per_magnetic_atom": 13.8}, {"order": "spins opposed in none of the Zr–Zr pairs at 3.02 Å, half at 3.30 Å and half at 6.30 Å (0.3 μB on Zr)", "energy_meV_per_magnetic_atom": 19.0}, {"order": "spins opposed in all of the Zr–Zr pairs at 3.02 Å, 1/3 at 3.30 Å and all at 6.30 Å (0.3 μB on Zr)", "energy_meV_per_magnetic_atom": 30}]}, "ground_state": {"method": "r²SCAN", "program": "dft", "energy_above_hull_meV_per_atom": 0}, "notes_on_the_results": {"notes": ["By their coarse meshes of k-points, the list's energies can be several meV off.", "The polarisation is averaged over about 0.1 eV, and is negative since it favours the minority spin.", "This is the lowest state found from 11 collinear starts. The list's distances and energies, per Zr, are from rougher runs with fewer k-points, on the structure relaxed from parallel spins. With the two compared states relaxed and with the full k-points, the best other state lies 10.1 meV per Zr higher. The list leaves out further states, from +33 up."]}}